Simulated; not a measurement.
{"formula": "CsKSeO3", "space_group": "P-3m1", "property": "refractive index and optical absorption", "method": {"name": "r²SCAN by independent particles, moved to HSE06's gap, without excitons, local fields, phonons or spin–orbit coupling", "program": "dft", "known_error": "In our tests on 54 crystals with direct gaps over 1.2 eV, it missed the refractive index measured below the gap by 3% on average, while Abbe numbers were about a quarter too high, and absorption near the edge was often only half the measured."}, "notes": ["Coordinates of k are in the reciprocal axes of the conventional cell.", "The remaining notes are on the crystal's structure and ground state.", "The gap in r²SCAN is typically 20 to 30% too narrow, by our tests."], "values": {"refractive_index_at_long_wavelengths": 1.68, "electronic_permittivity": 2.82, "refractive_index_at_589_nm": 1.7, "refractive_index_at_589_nm_by_polarisation": {"across c": 1.73, "along c": 1.64}, "birefringence_at_long_wavelengths": 0.09, "birefringence_at_589_nm": 0.097, "abbe_number": 43, "onset_of_direct_absorption_at_1_per_μm_eV": 5.77, "onset_above_band_gap_eV": 0.18, "onset_of_direct_absorption_at_10_per_μm_eV": 5.81, "direct_absorption_at_589_nm_per_μm": 0, "efficiency_of_an_ideal_solar_cell_0.5_μm_thick_by_direct_absorption_percent": 0.0}, "structure": {"cell": {"a": 6.283, "c": 7.406}, "sites": [["Cs", "2d", "1/3", "2/3", 0.1548], ["K", "1a", 0, 0, 0], ["K", "1b", 0, 0, 0.5], ["Se", "2d", "1/3", "2/3", 0.6659], ["O", "6i", 0.1914, 0.8086, 0.762]], "relaxed_in": "r²SCAN", "starting_structure": "a calculated one, made by putting other elements into a structure from the Materials Project or the Crystallography Open Database and relaxing it with the learned potential PET-OMat"}, "ground_state": {"method": "r²SCAN", "program": "dft", "energy_above_hull_meV_per_atom": 0, "magnetic_order": "none"}, "notes_on_the_results": {"notes": ["Every transition is moved up by 0.94 eV, which makes the least direct gap 5.77 eV, as in HSE06. The band gap in HSE06 is 5.59 eV, and without phonons nothing is absorbed between the two.", "The transition across r²SCAN's least direct gap, at a point near k = (0.21, 0.01, 0.43), is weak: its Kane energy 2|p|²/m is 0.10 eV, as a mean over polarisations (0.00 across c and 0.30 along c). The first transition at that point whose mean Kane energy is 1 eV or more lies 1.45 eV higher. But absorption is strong just above that gap, so the transition across the least direct gap doesn't describe the edge.", "Up to 13 eV, the mean ε₂, smoothed by 0.1 eV, has 6 peaks, of which the lowest in energy and the most prominent are 1.8 at 6.4 eV, 2.6 at 7.8 eV, 2.6 at 8.7 eV and 4.2 at 10.5 eV.", "The onsets share the error of HSE06's gap. In our tests on crystals other than halides to which it gave 4 to 6 eV, HSE06 missed 14 measured band gaps by 0.4 eV on average, nearly always too narrow, and 28 edges of absorption by as much, either way."]}, "run_times": {"this_property": ["HSE06 single point with band energies (12 atoms, 18 k-points, bands at 5 k-points): 14 s on 16 vCPUs (Intel Xeon).", "r²SCAN single point with independent-particle optics (12 atoms, 100 k-points, 101 bands, k·p interpolation between the k-points): 28 s on 4 vCPUs (Intel Xeon).", "r²SCAN single point with independent-particle optics (12 atoms, 100 k-points, 1 k-point for the optics, 29 empty bands): 12 s on 4 vCPUs (Intel Xeon).", "Together these used 6.4 vCPU-minutes."]}}